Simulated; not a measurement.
{"formula": "CaSbF6", "space_group": "R-3", "property": "magnetic ordering temperature, exchange couplings and magnons", "method": {"name": "r²SCAN linear response, with a classical Monte Carlo", "program": "The DFT code and UppASD 6.0.2", "known_error": "Our tests had too few crystals with such spins to give its error."}, "notes": ["The spins are turned slightly, with all the electrons free to relax, and the energy is mapped on E = −Σ J e·e over pairs of unit vectors, so a positive J favours parallel spins.", "The response is on a k-mesh of 108 points, with 172 empty bands and a smearing of 0.05 eV.", "The Curie–Weiss temperature is much rougher than an ordering temperature, and can have the wrong sign where couplings compete.", "The values leave out spin–orbit coupling.", "The remaining notes are on the crystal's structure and ground state.", "r²SCAN can choose the wrong magnetic order, or give one to a crystal that really has none."], "caution": "Some of these results are doubtful; see the notes after them.", "values": {"neel_temperature_K": null}, "structure": {"cell": {"a": 5.684, "c": 15.035}, "sites": [["Ca", "3a", 0, 0, 0], ["Sb", "3b", 0, 0, 0.5], ["F", "18f", 0.0186, 0.4059, 0.2453]], "relaxed_in": "r²SCAN", "starting_structure": "a calculated one from the Materials Project"}, "ground_state": {"method": "r²SCAN", "program": "dft", "energy_above_hull_meV_per_atom": 155, "magnetic_order": "antiferromagnetic"}, "notes_on_the_results": {"notes": ["None of the figures below is given as a value, since its spins lie on molecules or small clusters, whose atoms turn together, and the model takes each atom for a spin of its own.", "In this calculation it is an insulator. Its spins are Sb 0.37 and F 0.09 μB, as the DFT code shares out the whole cell's spin among its atoms, which gives them much of what they induce around them.", "The chief couplings in meV, each with the first atom's number of such neighbours and how their spins lie: Sb–F +37.6 (6 at 2.04 Å, parallel); F–F +3.2 (2 at 2.87 Å, parallel), +3.3 (2 at 2.89 Å, parallel), −0.08 (2 at 3.17 Å, 67% opposed), −0.05 (2 at 3.22 Å, 33% opposed), −0.05 (1 at 3.42 Å, 67% opposed), +4.8 (1 at 4.07 Å, parallel).", "All of one atom's couplings add up to: Sb +229, F +55.5 meV. In such a sum each counts as positive where it favours this order. The model fades them out between 7 and 14 Å, and each sum is of the faded ones, though the chief couplings are given whole. In the model, parallel spins lie 0.83 meV per spin above this order, with the structure held.", "This order isn't quite stable in the model, but cooling it in UppASD finds nothing that is lower by a thousandth of its energy.", "In a classical Monte Carlo (UppASD) it is disordered even at a twenty-fifth of the 398 K of mean field, so no ordering temperature or magnons are given. Its couplings of over a twentieth of the strongest join the spins only into small groups. The Curie–Weiss temperature is +321 K for these classical spins.", "With the same couplings, quantum spins that all had one S would have mean-field and Curie–Weiss temperatures (S + 1)/S times as large as these classical ones. But the model's moments differ in size, and if the real spins do too, no such factor holds.", "The remaining notes are on the crystal's structure and ground state.", "Where a spin is spread over several atoms, as here, the gap in r²SCAN was typically about half of HSE06's in our tests.", "By the formula's charges, its Sb has a partly filled s shell, so in the real crystal those ions may split into two valences, and have no moments. In our tests the lowest forms of BaBiO₃, SrBiO₃ and BiO₂ had two Bi sites and no moments."]}, "run_times": {"this_property": ["r²SCAN single point (16 atoms, 60 k-points, spin-polarised, light settings): 10 s on 16 vCPUs (AMD EPYC).", "r²SCAN single point with exchange couplings (16 atoms, 108 k-points, spin-polarised): 20 min on 16 vCPUs (AMD EPYC).", "UppASD, classical Heisenberg Monte Carlo temperature scan with the model's ground state and spin waves (14 spins and 4,056 couplings per cell, supercells of some thousands of spins): 17 s on 16 vCPUs (AMD EPYC).", "Together these used 5.5 vCPU-hours."]}}